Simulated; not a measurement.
{"formula": "Ti2Pt2GaSb", "space_group": "I-42d", "property": "relaxed structure and formation energy", "method": {"name": "r²SCAN", "program": "dft", "known_error": "On alloys and other crystals with few anions or none in our tests, it missed measured formation enthalpies by 0.05 eV per atom and volumes by 1.5% on average. Its competing phases and elements may have used one too. Put on one zero, their energies agreed within 0.13 meV per atom in nine of ten, but about one magnetic run in fifty ended in another state."}, "notes": ["A learned potential took the relaxation's first steps, and DFT finished it. No distortion of lower symmetry was looked for, except any that an order of spins or orbitals brings, so the crystal may be unstable against one.", "The values with spin–orbit coupling rest on a further run, with no atom moved. All the others leave it out.", "The hull is built from a list of measured and predicted phases of these elements, in the same method. Most of those were relaxed by a learned potential and then loosely by DFT, which in a few left the potential's cell as it was.", "In our tests the cohesive energies of 22 transition metals missed by 0.4 eV per atom on average, and a compound carries its elements' errors in proportion.", "Our list of phases has no other structure of this formula, so none was compared.", "In an intermetallic compound, boride, carbide or silicide of a transition metal, the gap in r²SCAN can be too wide as well as too narrow.", "With spin–orbit coupling a gap in r²SCAN is usually too narrow, so it needn't be nearer the real one than the gap without."], "structure": {"cell": {"a": 6.087, "c": 12.15}, "sites": [["Ti", "8c", 0, 0, 0.2438], ["Pt", "8d", 0.2412, 0.25, 0.125], ["Ga", "4a", 0, 0, 0], ["Sb", "4b", 0, 0, 0.5]], "relaxed_in": "r²SCAN", "before_relaxation": {"source": "a calculated one from the Open Quantum Materials Database", "space_group": "I-42d", "cell": {"a": 6.119, "c": 12.213}, "sites": [["Ti", "8c", 0, 0, 0.2439], ["Pt", "8d", 0.2408, 0.25, 0.125], ["Ga", "4a", 0, 0, 0], ["Sb", "4b", 0, 0, 0.5]]}}, "values": {"formation_energy_eV_per_atom": -0.956, "energy_above_hull_meV_per_atom": 0, "cohesive_energy_eV_per_atom": 5.31, "band_gap_eV": 0.92, "gap_is_direct": true, "least_direct_gap_eV": 0.92, "density_g_per_cm3": 9.99, "volume_Å3_per_atom": 18.76, "magnetic_order": "none", "formation_energy_with_spin_orbit_eV_per_atom": -0.951, "band_gap_with_spin_orbit_eV": 0.81, "least_direct_gap_with_spin_orbit_eV": 0.81, "dimensions_of_bonding": 3, "is_polar": false, "nearest_neighbours_Å": {"Ti–Pt": 2.56, "Pt–Ga": 2.6, "Pt–Sb": 2.67}, "neighbours": {"Ti": "4 Pt (2 at 2.56 and 2 at 2.71 Å), 3 Ga (1 at 2.96 and 2 at 3.04 Å) and 3 Sb (2 at 3.04 and 1 at 3.11 Å)", "Pt": "4 Ti (2 at 2.56 and 2 at 2.71 Å), 2 Ga at 2.60 Å and 2 Sb at 2.67 Å", "Ga": "4 Pt at 2.60 Å and 6 Ti (2 at 2.96 and 4 at 3.04 Å)", "Sb": "4 Pt at 2.67 Å and 6 Ti (4 at 3.04 and 2 at 3.11 Å)"}, "lowest_mixture_of_other_formulas": [{"formula": "TiPtGa", "space_group": "P-62c", "share_of_atoms": 0.478, "formation_energy_eV_per_atom": -0.909, "structure_is_by_analogy": true}, {"formula": "Ti3Pt4Sb4", "space_group": "I-42m", "share_of_atoms": 0.399, "formation_energy_eV_per_atom": -0.875, "structure_is_from": "OQMD"}, {"formula": "Ti5GaSb3", "space_group": "P6_3/mcm", "share_of_atoms": 0.065, "formation_energy_eV_per_atom": -0.624, "structure_is_from": "OQMD"}, {"formula": "TiPt", "space_group": "P2_1/m", "share_of_atoms": 0.058, "formation_energy_eV_per_atom": -1.005, "structure_is_by_analogy": true}], "energy_above_that_mixture_meV_per_atom": -73}, "notes_on_the_results": {"notes": ["The formation energy is relative to ω-Ti (lower in r²SCAN than its usual form), fcc Pt, α-Ga and rhombohedral Sb.", "The relaxed crystal is itself among the listed phases, one from OQMD.", "No moments survive from a start with parallel spins.", "The band gap is direct, at Γ."]}, "run_times": {"relaxation_and_ground_state": ["The learned potential PET-MAD, first guess at the structure, which DFT may not use (12 atoms): 14 s on 4 vCPUs (Intel Xeon).", "r²SCAN single point, 4 runs (12 atoms): from 11 s (75 k-points) to 23 s (75 k-points, spin-polarised) on 4 vCPUs (AMD EPYC), summing to 72 s.", "r²SCAN relaxation (12 atoms, 75 k-points, 5 steps): 22 s on 4 vCPUs (AMD EPYC).", "r²SCAN single point with band energies, 2 runs (12 atoms, 5×5×5 k-mesh): 14 s (bands at 4 k-points) and 33 s (bands at 70 k-points) on 4 vCPUs (AMD EPYC).", "r²SCAN+SOC single point with band energies, 2 runs (12 atoms, 75 k-points): 20 s (bands at 9 k-points) and 23 s (with a search for the band edges over many further k-points) on 16 vCPUs (AMD EPYC).", "Together these used 22 vCPU-minutes."]}}